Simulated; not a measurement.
{"material": "amorphous GaScO₃ on InAs", "family": "amorphous insulators on silicon, germanium and other cubic channels", "design": {"channel": "InAs", "host": "Sc", "guest": "Ga", "share": 0.5, "nitrogen": 0}, "what": "band alignment of amorphous GaScO₃ and InAs(001), as the mean of 10 stacks", "method": "A stack is periodic, with two abrupt interfaces on InAs(001), and has no native oxide, interlayer, hydrogen or fixed charge. Both of the channel's faces end in In. The insulator has just enough extra anions to take the electrons of the faces' cut bonds. The insulator was melted and quenched between the faces by the learned potential PET-MAD, with every mass set to 25 u, under restraints that keep the channel whole, its back bonds free of anions, the anions apart and the film unpolarised. Then r²SCAN relaxed it for up to about eight steps at one k-point, with the channel's inner planes held, and lined up the two sides by the potentials at their atoms. The insulator's edges are medians over 6 cells of the glass alone, which PET-MAD quenched and r²SCAN relaxed. They are from PBE0 with 1/ε∞ of exact exchange, in one snapshot of PET-MAD's zero-point and 300 K vibrations. The channel's edges are HSE06's at r²SCAN's lattice, with the valence edge raised as spin–orbit coupling raises r²SCAN's. The code is our DFT code, but for the channel's lattice and spin–orbit shift and the glass's ε∞, which are VASP's. The optical permittivity is from r²SCAN in VASP.", "check_against_measurements": {"summary": "This method failed its check, against internal photoemission from one group on 12 channels and photoemission from seven groups on silicon. Between channels, a change in the insulator's conduction edge over the channel's valence edge was 0.68 eV off (root mean square), where 0.5 was allowed and predicting no change gives 0.70. A change of insulator was 0.69 eV off for electrons, against 0.64, and 0.87 for holes, against 0.92. Without silica, both were about twice as far off as predicting no change. Against internal photoemission, the conduction edges of insulators other than silica lay 0.5 eV too low on silicon, on average, and 0.5 eV too high on germanium. Barriers for holes were 0.7 eV too high on average, and Al₂O₃'s and HfO₂'s on silicon 0.9 to 2.3 eV too high. Nine of the alloy channels weren't compared, SiGe among them. The channel's gap, which the barrier for electrons subtracts, is unchecked, as are the density, the permittivity and the bonds.", "properties": {}}, "caveats": ["The potential feels no long-range field, and it sets where the ions near the interface end up, and so the interface's dipole. Melting eight pairs again in r²SCAN moved their mean barriers by up to 0.7 eV, and the standard errors leave that out.", "A stack has a gap if r²SCAN gives it over 0.3 eV at its one k-point. The others are averaged in, and the mean is unsound if they are the majority.", "By our own rule, a cell is partly crystallised if its cations' strongest Bragg peak is over half a perfect crystal's. Glassy ones have 0.15 to 0.4 of it, and some lie between.", "The hybrid's gaps of these glasses can miss those of real films by about 2 eV either way. Silica's is 9.9 eV against a measured 8.9 (Afanas'ev and Stesmans, 2000)."], "percent_of_stacks_with_a_gap": 100.0, "channel_gap_ev": 0.236, "values": {"electron_barrier_ev": 2.528, "hole_barrier_ev": 2.666, "insulator_gap_ev": 5.431, "density_g_cm3": 4.234, "optical_permittivity": 3.668}, "standard_errors_of_sampling": {"electron_barrier_ev": 0.118, "hole_barrier_ev": 0.131, "insulator_gap_ev": 0.075, "density_g_cm3": 0.047, "optical_permittivity": 0.039}, "standard_deviation_between_stacks_ev": 0.33, "with_the_glass_edges_from": {"r2scan": {"electron_barrier_ev": 1.856, "hole_barrier_ev": 1.658}, "hse06": {"electron_barrier_ev": 2.228, "hole_barrier_ev": 2.378}, "dielectric_dependent_pbe0_at_rest": {"electron_barrier_ev": 2.639, "hole_barrier_ev": 2.916}}, "partly_crystallised_but_counted_with_the_rest": {"stacks": "0 of 10", "cells_of_the_glass": "0 of 6"}, "definitions": "The barrier for holes is the channel's valence edge less the insulator's, and that for electrons is the insulator's conduction edge less the channel's. By our own rule, the glass's valence edge passes over one filled level for every 20 anions, which in oxides usually puts it 0.2 to 0.7 eV under the highest, and with nitrogen can put it further. Its conduction edge passes over up to as many empty levels that are spread over fewer than ten atoms.", "run_times": ["r²SCAN and HSE06 on the channel's crystal in our DFT code (8 atoms): 52 s on 16 vCPUs (AMD EPYC).", "melt, quench and vibrations of the glass with PET-MAD, 6 runs (115 atoms): 1,742 to 2,979 s each on 4 vCPUs (AMD EPYC, Intel Xeon).", "r²SCAN relaxation of the glass in our DFT code, 6 runs (115 atoms): 110 to 466 s each on 16 vCPUs (AMD EPYC, Intel Xeon).", "levels of the glass in our DFT code, once with HSE06 and twice with dielectric-dependent PBE0, 6 runs (115 atoms): 327 to 579 s each on 16 vCPUs (AMD EPYC).", "melt and quench of the insulator on the channel with PET-MAD, 10 runs (270 atoms): 795 to 1,734 s each on 16 vCPUs (AMD EPYC, Intel Xeon).", "r²SCAN relaxation of the stack in our DFT code, 10 runs (270 atoms): 288 to 1,091 s each on 16 vCPUs (AMD EPYC, Intel Xeon)."]}